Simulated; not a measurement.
{"formula": "ThPuH5", "space_group": "P4/mmm", "property": "band gap", "method": {"name": "HSE06, without phonons or spin–orbit coupling", "program": "dft", "known_error": "In our tests HSE06 closed several narrow gaps, of up to 0.3 eV, and an optical one of 0.75 eV. A zero can also be false where the real crystal has a lower symmetry."}, "notes": ["The remaining notes are on the crystal's structure and ground state.", "A partly filled 5f shell has several states in r²SCAN, and a calculation can end in one that is up to 0.1 eV per atom above the lowest, with another gap and another ranking of the magnetic orders. In our tests, r²SCAN's volumes for metals with moments on plutonium ran from 6% too small to 10% too large.", "The ground state's moments on plutonium are the spins alone, without the orbital moments that spin–orbit coupling brings. The real moments on plutonium, and their order, may be quite different, and in many such metals they vanish.", "DFT can miss strong correlation in the 5f bands of plutonium, so the real states at the Fermi level may be quite different.", "r²SCAN can give a metal moments that are too large, or that the real one lacks, and can choose the wrong order."], "caution": "Some of these results are doubtful; see the notes after them.", "structure": {"cell": {"a": 3.92, "c": 5.191}, "sites": [["Th", "1a", 0, 0, 0], ["Pu", "1d", 0.5, 0.5, 0.5], ["H", "1b", 0, 0, 0.5], ["H", "4i", 0, 0.5, 0.2395]], "relaxed_in": "r²SCAN", "starting_structure": "a calculated one from the Alexandria database"}, "values": {"band_gap_eV": 0.0}, "ground_state": {"method": "r²SCAN", "program": "dft", "energy_above_hull_meV_per_atom": 16, "band_gap_eV": 0.0, "band_gap_with_spin_orbit_eV": 0.0, "magnetic_order": "antiferromagnetic"}, "notes_on_the_results": {"notes": ["HSE06's state is the lower of two that were found with the d or f orbitals filled differently, by 3 meV per atom.", "The remaining notes are on the crystal's structure and ground state.", "Spin–orbit coupling takes the ground state's density of states at the Fermi level from 0.38 to 0.57 per eV per atom. So large a change may come from a sharp peak, and is then unreliable."]}, "run_times": {"this_property": ["HSE06 single point with band energies, 3 runs (14 atoms, 147 k-points, bands at 8 k-points, spin-polarised): 5.0 to 10 min each on 16 vCPUs (Intel Xeon), summing to 21 min.", "PBEsol+U single point, 3 runs (14 atoms, 16 k-points, spin-polarised): 6 to 10 s each on 4 vCPUs (Intel Xeon), summing to 22 s.", "PBEsol+U search for the lowest filling of the orbitals (14 atoms, 16 k-points, spin-polarised, light settings): 75 s on 4 vCPUs (Intel Xeon).", "HSE06 single point (14 atoms, 147 k-points, spin-polarised): 88 s on 16 vCPUs (Intel Xeon).", "Together these used 6.2 vCPU-hours."]}}